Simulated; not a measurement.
{"formula": "Zr5FeZn4", "space_group": "P4/mmm", "property": "magnetic ground state among collinear orders", "method": {"name": "r²SCAN", "program": "dft", "known_error": "On metals of V to Ni other than oxides and halides in our tests, it told rightly whether a magnet has a net moment or is an antiferromagnet in 82 of 96, made strong magnets' net moments 14% too large on average, and gave moments to 13 of 22 that have no magnetic order. Its competing phases and elements may have used any of our builds. Put on one zero, their energies agreed within 0.13 meV per atom in nine of ten, but about one magnetic run in fifty ended in another state."}, "notes": ["The moments are spins alone, and a site's is that within a sphere whose radius is about 0.4 of its atom's shortest bond.", "A label such as Zr3 counts that element's sites, in the structure's order.", "r²SCAN puts the magnetic metals Cr, Fe and Co too low in energy beside many of their compounds, so one that has been made can seem unstable, most of all where that element is among its competing phases.", "Plain r²SCAN's moments in the antiferromagnetic metals that we tested were about right where the measured ones are large, but 1 to 2 μB too high where those are about 2 μB or less. Plain r²SCAN also gives moments, small or large, to many metals that have no magnetic order."], "caution": "Some of these results are doubtful; see the notes after them.", "structure": {"cell": {"a": 3.301, "c": 16.541}, "sites": [["Zr", "1a", 0, 0, 0], ["Zr", "2g", 0, 0, 0.2029], ["Zr", "2g", 0, 0, 0.4072], ["Fe", "1d", 0.5, 0.5, 0.5], ["Zn", "2h", 0.5, 0.5, 0.1011], ["Zn", "2h", 0.5, 0.5, 0.3042]], "relaxed_in": "r²SCAN", "starting_structure": "a calculated one from the Alexandria database"}, "values": {"magnetic_order": "antiferromagnetic", "kind_of_order_is_decided_in_this_method": false, "net_moment_μB_per_formula_unit": 0.0, "site_moments_μB": {"Zr3": [0.34, -0.34], "Fe": [1.82, -1.82]}, "list_of_orders": [{"order": "the ground state's order (spins opposed in none of the Fe–Fe pairs at 3.30 Å and all at 16.54 Å)", "energy_meV_per_magnetic_atom": -1.8}, {"order": "spins opposed in none of the Fe–Fe pairs at 3.30 Å and half at 16.54 Å", "energy_meV_per_magnetic_atom": -0.2}, {"order": "parallel spins on Fe", "energy_meV_per_magnetic_atom": 0}, {"order": "spins opposed in 1/4 of the Fe–Fe pairs at 3.30 Å and none at 16.54 Å", "energy_meV_per_magnetic_atom": 88}, {"order": "spins opposed in all of the Fe–Fe pairs at 3.30 Å and all at 16.54 Å", "energy_meV_per_magnetic_atom": 233}]}, "ground_state": {"method": "r²SCAN", "program": "dft", "energy_above_hull_meV_per_atom": 20}, "notes_on_the_results": {"notes": ["By their coarse meshes of k-points, the list's energies can be several meV off.", "The magnetic order is undecided, since the lowest states are too close to rank with confidence. One of them has a net moment of 0.5 μB per formula unit, and the values are for another. Spins are parallel out to 16.50 Å, and opposed in all of the Fe–Fe pairs at 16.54 Å and in none at 16.83 Å. The spins form alternating (001) layers, 16.5 Å apart.", "This is the lowest state found from 15 collinear starts. The list's distances and energies, per Fe, are from rougher runs with fewer k-points, on the structure relaxed from parallel spins. With the full k-points, and relaxed only where that promised a gain, this state lies 1.7 meV per Fe below parallel spins. Relaxing this order promised next to no gain, so its structure is the one to which the parallel start relaxed. The list leaves out further states, from +144 up."]}}